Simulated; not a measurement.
{"formula": "CuGaS2", "space_group": "I-42d", "property": "the gap and the moments in a hybrid functional", "method": {"name": "a hybrid functional, starting from the crystal as relaxed in r²SCAN", "program": "dft", "settings": {"hybrid": "B3LYP"}, "run_in": "B3LYP", "as_run": ["The DFT code calculated the crystal as relaxed in r²SCAN, with no atom moved, in B3LYP, which has 20% exact exchange at every range, with parameters fitted to molecules."], "in_general": "Bands and any moments are made self-consistent in the hybrid from the ground state's magnetic order, with atoms held and without spin–orbit coupling. The less a crystal screens, the more exact exchange it needs. In our tests against 125 nonmagnetic solids' measured gaps, HSE06 was mostly nearer where PBE0 gave under 5 eV, which averaged 0.5 too wide. PBE0 was nearer above. Beyond 6.5 eV both fell short. The DFT code gives the levels and the moments, and our own scripts find the band edges among them."}, "notes": ["The DFT code calculated the crystal as relaxed in r²SCAN, with no atom moved, in B3LYP, which has 20% exact exchange at every range, with parameters fitted to molecules."], "structure": {"cell": {"a": 5.319, "c": 10.513}, "sites": [["Cu", "4a", 0, 0, 0], ["Ga", "4b", 0, 0, 0.5], ["S", "8d", 0.2501, 0.25, 0.125]], "relaxed_in": "r²SCAN", "starting_structure": "a measured one from the Crystallography Open Database"}, "values": {"band_gap_by_B3LYP_in_eV": 2.41}, "notes_on_the_results": {"notes": ["Band gap (B3LYP): 2.41 eV, direct, at Γ. r²SCAN's own gap is 1.25 eV, and direct."]}, "run_times": {"this_calculation": ["B3LYP single point with band energies (8 atoms, 5×5×5 k-mesh, bands at 2 k-points): 58 s on 16 vCPUs (Intel Xeon)."]}}